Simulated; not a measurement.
{"formula": "K3LiPa3Se8", "space_group": "R-3m", "property": "Bader charges", "method": {"name": "r²SCAN+rVV10, with Bader's analysis of the density", "program": "our DFT code", "known_error": "In our tests on over 100 crystals, our DFT code's and VASP's mean charges of an element differed by 0.01 e in the median, and by about 0.3 e at most, in perchlorates, where our DFT code's match a calculation with all the electrons."}, "notes": ["A Bader charge is not an oxidation state: in a salt it's usually smaller, and in an alloy it also counts how the atoms share the space.", "Our own script averages the atoms' charges, and gives any maximum of the density on a bond between two like atoms of a non-metal or metalloid to those atoms.", "The values leave out spin–orbit coupling.", "The remaining notes are on the crystal's structure and ground state.", "Few compounds of Pa have been made, so a missing competing phase is likelier than usual.", "A partly filled 5f shell has several states in r²SCAN, and a calculation can end in one that is up to 0.1 eV per atom above the lowest, with another gap and another ranking of the magnetic orders.", "r²SCAN puts the filled 5f levels of protactinium too high and the empty ones too low, so the real gap may be much wider than r²SCAN's.", "The ground state's two gaps alone don't show whether spin–orbit coupling has inverted the bands.", "With spin–orbit coupling a gap in r²SCAN+rVV10 is usually too narrow, unless the bands are inverted, so it needn't be nearer the real one than the gap without.", "r²SCAN+rVV10 can choose the wrong magnetic order, or give one to a crystal that really has none."], "caution": "The crystal's structure or ground state is in some doubt; see the notes after the results.", "structure": {"cell": {"a": 8.405, "c": 22.699}, "sites": [["K", "9d", 0.5, 0, 0.5], ["Li", "3a", 0, 0, 0], ["Pa", "9e", 0.5, 0, 0], ["Se", "6c", 0, 0, 0.2615], ["Se", "18h", 0.1621, 0.8379, 0.5992]], "relaxed_in": "r²SCAN+rVV10", "starting_structure": "a calculated one from the Alexandria database"}, "values": {"mean_charges_e": {"K": 0.81, "Li": 0.91, "Pa": 2.1, "Se": -1.21}, "mean_basin_volumes_Å3": {"K": 22.1, "Li": 4.3, "Pa": 21.6, "Se": 40.2}}, "ground_state": {"method": "r²SCAN+rVV10", "program": "our DFT code", "energy_above_hull_meV_per_atom": 59, "magnetic_order": "ferromagnetic", "kind_of_order_is_decided_in_this_method": false}, "notes_on_the_results": {"notes": ["The remaining notes are on the crystal's structure and ground state.", "The ground state's moments on protactinium are the spins alone, without the orbital moments that spin–orbit coupling brings. The real moments on protactinium, and their order, may be quite different, or they may vanish.", "The magnetic order is undecided, since the lowest states are too close to rank with confidence."]}, "run_times": {"this_property": ["Our DFT code, r²SCAN+rVV10 single point with Bader charges (15 atoms, 98 k-points, spin-polarised): 4.7 min on 16 vCPUs (Intel Xeon)."]}}